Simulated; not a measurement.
{"material": "amorphous La₄₂Ta₃₁Ge₂₇ oxide", "family": "optical oxide films and glasses", "design": {"base": "La", "second": "Ge", "second_percent": 27, "third": "Ta", "third_percent": 31, "fourth": null, "fourth_percent": 0}, "nominal_atomic_percent": {"Ge": 9.17, "La": 14.26, "O": 66.04, "Ta": 10.53}, "method": "The learned potential PET-MAD-S 1.6 cooled 6 melts of about 98 atoms (starting temperature 3900 to 4400 K) at 86 to 96 K/ps, with its pressure corrected to DFT's, to 45% of their starting temperature, and then to 300 K in a few ps. r²SCAN+rVV10 then relaxed each glass's atoms and volume at 0 K. Springs kept the hot anions from pairing. So fast a quench leaves more disorder than a real glass has, and the composition may really crystallise or unmix. VASP then calculated the cells in r²SCAN+rVV10 at one k-point, without spin. A cell counts as relaxed if no force is over 0.15 eV/Å. A learned potential proposes how the ions follow a strain or a field, and directions in which it slides are pinned. That can leave one cell's modulus a fifth too high. The moduli are Voigt's averages, an upper bound. Neighbours are counted within 1.32 times the cation's usual distance to its three nearest anions, and their means are over the cations. The mean bond length averages each kind of bond's median. The formation energy is from the elements' crystals and molecules, whose runs had their own cutoff and k-meshes, with no correction. The electrons' responses are plain r²SCAN's. The spectrum is of independent electrons on a finer mesh, with the empty bands raised by HSE06's shift. Tauc's line is fitted where α is 30,000 to 200,000 per cm, and no gap is given where it ends well below the cells' lowest transitions. The index is at 633 nm, from ε∞ in a finite field, with that spectrum's dispersion.", "check_against_measurements": {"summary": "Against measurements on dense films and bulk glasses of oxides and oxynitrides, this method's mean error, and its root-mean-square error in a change, were: density 1% low and 5% (45 cases); Young's modulus 18% low and 21% (29 cases); index 1% high and 3% (34 cases); dielectric constant κ 3% low and 37% (76 cases); Tauc gap 13% low and 23% (31 cases, and 1 with no value). Over amorphous materials of all sorts, they were 1% high and 2% for 50 bond lengths, and 1% high and 13% for 53 coordination numbers. No formation energy or thermal conductivity was compared.", "properties": {"density": {"bar": "met", "least_change_taken_as_resolved": "12%"}, "Young's modulus": {"bar": "missed, with an error in a change of 21% (23% among films), against a bar of 11% and 64% for predicting no change", "least_change_taken_as_resolved": "26%"}, "refractive index": {"bar": "missed, with an error in a change of 4.1% among films, against a bar of 3.5% and 19% for predicting no change", "least_change_taken_as_resolved": "7%"}, "dielectric constant κ": {"bar": "missed, with an error in a change of 37% (45% among films), against a bar of 15% and 90% for predicting no change", "least_change_taken_as_resolved": "57%"}, "Tauc gap": {"bar": "missed, with an error in a change of 23%, against a bar of 9% and 39% for predicting no change", "least_change_taken_as_resolved": "26%"}, "mean bond length": {"bar": "missed, with an error in a change of 2.7% among films, against a bar of 2% and 22% for predicting no change", "least_change_taken_as_resolved": "4%"}, "mean coordination number": {"bar": "missed, with an error in a change of 13% (15% among films), against a bar of 10% and 69% for predicting no change", "least_change_taken_as_resolved": "17%"}}}, "known_limit": "In the comparison with measurements, five of nine films with much La or Zr had a calculated κ of 1.6 to 1.8 times the measured one, though two of LaLuO₃ had a third too little. So a rise in κ that comes from adding either may not be real.", "density_g_per_cm3": {"mean": 6.41, "standard_error": 0.065, "cells": 6}, "youngs_modulus_gpa": {"mean": 84.07, "standard_error": 5.269, "cells": 6}, "refractive_index": {"mean": 1.995, "standard_error": 0.013, "cells": 4}, "static_dielectric_constant": {"mean": 17.153, "standard_error": 0.713, "cells": 4}, "tauc_gap_ev": {"mean": 5.115, "standard_error": 0.036, "cells": 4}, "mean_coordination": {"mean": 6.07, "standard_error": 0.064, "cells": 6}, "mean_bond_length_angstrom": {"mean": 2.217, "standard_error": 0.006, "cells": 6}, "formation_energy_ev_per_atom": {"mean": -3.031, "standard_error": 0.008, "cells": 6}, "reuss_lower_bound_on_youngs_modulus_gpa": 76.408, "neighbours": {"Ge": {"O": {"number": 4.278, "median_distance_angstrom": 1.778}}, "La": {"O": {"number": 7.548, "median_distance_angstrom": 2.513}}, "O": {"Ge": {"number": 0.594, "median_distance_angstrom": 1.778}, "La": {"number": 1.63, "median_distance_angstrom": 2.513}, "Ta": {"number": 0.897, "median_distance_angstrom": 1.971}}, "Ta": {"O": {"number": 5.629, "median_distance_angstrom": 1.971}}}, "spectrum": {"note": "Near and below the gap it includes the defect states that so fast a quench leaves.", "photon_energy_ev": [4.1, 4.6, 5.1, 5.6, 6.1, 6.6, 7.1, 7.6, 8.1], "epsilon_2": [0.0, 0.0, 0.057, 0.416, 1.577, 3.04, 4.051, 4.456, 4.307]}, "notes_on_the_results": {"remarks": ["HSE06's highest filled and lowest empty levels at Γ, which may be a defect's, lie 4.74, 4.80, 4.76, 4.77 eV apart in the cells. It puts the six levels on each side of the gap 1.10 eV further apart, on average, than r²SCAN does.", "Tauc's line is fitted to the cells' mean r²SCAN spectrum of independent electrons, raised by that much, where α is 30,000 to 200,000 cm⁻¹. α first reaches 10,000 cm⁻¹ at 5.20 eV and 100,000 cm⁻¹ at 5.85 eV.", "The cells' own indices are 2.003, 1.971, 2.030, 1.977, and those cells' mean density is 6.467 g/cm³."]}, "run_times": ["melt and quench on the learned potential PET-MAD-S 1.6 (with VASP's single points, to correct its pressure), 6 runs (97 to 103 atoms): 7,733 to 12,405 s each on 4 vCPUs (AMD EPYC).", "r²SCAN+rVV10 relaxation in VASP, 6 runs (97 to 103 atoms): 674 to 10,250 s each on 16 vCPUs (AMD EPYC, Intel Xeon).", "r²SCAN response to a field in VASP, 4 runs (97 to 103 atoms): 2,422 to 4,759 s each on 16 vCPUs (AMD EPYC, Intel Xeon).", "r²SCAN+rVV10 force constants in VASP, 4 runs (97 to 103 atoms): 1,646 to 2,593 s each on 16 vCPUs (AMD EPYC, Intel Xeon).", "r²SCAN+rVV10 elastic constants in VASP, 6 runs (97 to 103 atoms): 2,486 to 6,959 s each on 16 vCPUs (AMD EPYC, Intel Xeon).", "HSE06 levels in VASP, 4 runs (97 to 103 atoms): 419 to 588 s each on 16 vCPUs (AMD EPYC, Intel Xeon).", "r²SCAN optical spectrum in VASP, 4 runs (97 to 103 atoms): 819 to 1,681 s each on 16 vCPUs (AMD EPYC, Intel Xeon)."]}